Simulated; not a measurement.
{"reaction": "[Fe(C₃H₂O₄)(H₂O)₄]⁺ + e⁻ ⇌ [Fe(C₃H₂O₄)(H₂O)₄]", "what": "Reduction of Fe(III) with 1 × malonate, at a net charge of +1, to Fe(II), with no proton", "ligand": {"name": "malonate", "as_a_neutral_molecule": "C₃H₄O₄", "SMILES_without_its_movable_protons,_and_with_its_donors_numbered": "[O-:1]C(=[O:2])CC([O-:3])=[O:4]"}, "about": "An equilibrium in water at 25 °C and infinite dilution, of the sort that decides what wet etches, cleans and polishes dissolve and keep in solution. A complex here has one central atom, and is given in its lowest form found, with whatever number of bound waters that has. Ions and ligands are crossed to fill series, so many of these species would really precipitate, polymerise or react further, or form too slowly to be seen, and none of that is considered.", "series": ["Reduction of M(III) with 1 × malonate, at a net charge of +1, to M(II), with no proton", "Reduction of Fe(III) with 1 × L, at a net charge of +1, to Fe(II), with no proton", "Reduction of Fe(III) with n × malonate, at a net charge of +3 − 2n, to Fe(II), with no proton", "Reduction of Fe(III) with 1 × malonate, at a net charge of q, to Fe(II), with no proton"], "method": {"solvent": "There are two models of the water, both inside a continuum. The fuller one gives each solute 12 explicit outer waters, beyond any that are bound to its centre. The other has no outer waters. The continuum has no hydrogen bonds, and hydrates small or highly charged ions too weakly, so without outer waters a reaction that neutralises charge is often too favourable by many powers of ten.", "structures": "The learned potential OrbMol-v2, with a cheap continuum and corrections from DFT, searched the number of bound waters, the donors, the protons' places, the shape and the conformation. The lowest forms were then relaxed in B3LYP-D4 by PySCF, in C-PCM water with SMD's radii, with def2-SVP on H to F, def2-TZVP on heavier atoms (less the main groups' f functions), and diffuse functions on N, chalcogens and halogens. They were ranked by their free energy in ωB97M-V, the main method, less 8 kJ/mol for each bound water, which is our estimate of its gain from outer waters. The lowest was given outer waters, as were any close second and any likely form with one or two more bound waters, which may last only among outer ones. The lowest of those was then taken, by that method and the potential's vibrations, or by DFT's own where those were in doubt. It's used in every method. The model with no outer waters uses the form from which that cluster was begun, which needn't be its own lowest. Except under its clusters, a species is described below as it is with no outer waters.", "outer_waters": "The learned potential searched about 250 arrangements of the outer waters on that form, and B3LYP-D4 relaxed the whole of the likeliest cluster in which the solute keeps its protons and ligands. Its vibrations are from one-sided differences of DFT's forces, less the potential's estimate of their anharmonic error. A solute X has the chemical potential of X(H₂O)₁₂, less that of (H₂O)₁₂ at a twelfth of the liquid's concentration. One minimum so stands for the liquid's many arrangements. Bound waters may come off as it relaxes, which leaves more than 12 outer ones, and those further ones are subtracted at water's own chemical potential. The solute's conformation isn't searched again among the waters, so it may keep an inner hydrogen bond that they would really open. A free ligand, or an ion with only water's ligands, usually has the mean of two or three independent searches. Any CCSD(T) value with outer waters is ωB97M-V's, plus what CCSD(T) changes in the reaction without them, in which each proton is for this counted as H₃O⁺ less H₂O. There is none if a species has another form among the waters.", "free_energies": "All methods share the terms for nuclear motion: a rigid rotor with B3LYP-D4's unscaled harmonic vibrations, from differences of its forces, with Grimme's free-rotor entropy for modes under about 100 cm⁻¹. Small imaginary wavenumbers, which waters' nearly free turns often give, count as real. The terms include the spin's multiplicity and the symmetry number, which for a complex and its clusters is that of its donors on the nearest ideal polyhedron, halved if it's chiral and its ligand isn't. A linear complex has the whole molecule's, if that is larger. Other forms, conformers and orbital degeneracy aren't counted. Solutes are at 1 mol/L, and water is the pure liquid.", "stand_ins": "So it searched again, with a closed-shell element standing in for the centre, for the forms of [Fe(C₃H₂O₄)(H₂O)₄]⁺. DFT relaxed both results with the real element, and the second was taken if it was clearly lower or a new form.", "energies": "Final energies are single points by PySCF, in the def2-TZVPD basis with density fitting, in SMD's continuum of water at 25 °C, with SMD18's radii for Br and I and at least 2 Å for each metal. Elements past Kr have def2's scalar-relativistic core potentials, and there is no other relativity, no spin–orbit coupling and no counterpoise correction. The second continuum is C-PCM, with 1.2 times the van der Waals radii (1.32 Å for H, and at least 2.4 Å for metals) and no surface tensions. The values in a vacuum are on the same structures. There most ions with two or more negative charges don't bind their last electrons, which only the basis holds in. Open shells are unrestricted. Several fillings of the centre's open shell were tried where its levels lie close.", "water": "With outer waters, a water molecule's chemical potential is the step from (H₂O)₁₂ to (H₂O)₁₃, by the means of about 16 searches of each. Without them, it's that of one molecule in the continuum, at 55.34 mol/L.", "protons": "With outer waters, the proton's chemical potential is calculated, as the step from (H₂O)₁₂ to H⁺(H₂O)₁₂. Without them it isn't calculated: its hydration free energy is −1112.5 kJ/mol, which Tissandier and colleagues derived from measurements (as given by Kelly, Cramer and Truhlar, J. Phys. Chem. B 111, 408).", "electrons": "The electron is at the standard hydrogen electrode, with H₂ gas at 1 bar calculated in the same method.", "properties": "Charges, spins and Wiberg's bond orders are of ωB97M-V's orbitals in SMD, in intrinsic atomic orbitals that are built on the free atoms' Hartree–Fock orbitals. The frontier levels are that calculation's too, where the lowest empty one is often a diffuse state, and the dipole is about the centre of mass.", "tests": "Of 464 species that were searched again with twice the starts, 13 came out over 14 kJ/mol lower with outer waters, which is 2.5 powers of ten in a constant, and 13 as much higher. The largest fall was 25 kJ/mol. Of 925 searches of outer waters on ions that had several, 1 ended over 25 kJ/mol above their middle one, or the lower of two. Such a stray is left out, but wouldn't be noticed in a complex with a ligand, which nearly always has only one. In 189 reactions with no outer waters, ωB97M-V/def2-QZVPPD was 2.9 kJ/mol from the main method on average (4.2% of their free energies' mean size). In 189 reactions with no outer waters, ωB97M-V by Psi4 was 0.9 kJ/mol from the main method on average (1.3% of their free energies' mean size).", "runs": "The runs below include those on rival forms, whose warnings needn't apply to the forms that are used."}, "results": [{"model": "with 12 outer waters", "equation": "[Fe(C₃H₂O₄)(H₂O)₄]⁺ + e⁻ ⇌ [Fe(C₃H₂O₄)(H₂O)₄]", "known_error": "Against 76 potentials that were measured, or follow from measured constants, ωB97M-V's values with 12 outer waters were 0.20 V off on average (34% of their mean size), with a mean error of +0.12. The other methods' average misses were: PBE0-D3(BJ) 0.19, r²SCAN-D4 0.31, CCSD(T) 0.08 (on 12). Between like-charged cases that differ only in the ion or the ligand, the 104 changes were off by 35% of their measured mean size, and 96% of the 83 of 0.2 V or more had the right sign. Within one oxidation state, the 46 changes were off by 14% of their measured mean size, and 100% of the 35 of 0.2 V or more had the right sign. The check of ωB97M-V, whose marks were 0.3 V, 50% and 85%, was passed. For the 4 with this case's charges, the mean error was +0.19. For the 5 with this ion, the mean error was +0.23, with a standard deviation of 0.18. Too few have this ligand to give an error for those.", "scatter": "Independent searches of one solute's outer waters scatter by about 6 kJ/mol, which here is a standard deviation of about 0.08 in the value.", "standard potential against the hydrogen electrode, in V": {"ωB97M-V": 0.6, "PBE0-D3(BJ)": 0.47, "r²SCAN-D4": -0.07}, "agreement": "The 3 methods differ in sign, and span 0.67, or 112% of ωB97M-V's value. They share the structures and the model of the water, whose errors aren't in that spread."}, {"model": "with no outer waters", "equation": "[Fe(C₃H₂O₄)(H₂O)₄]⁺ + e⁻ ⇌ [Fe(C₃H₂O₄)(H₂O)₄]", "known_error": "Against 76 potentials that were measured, or follow from measured constants, ωB97M-V's values with no outer waters were 0.47 V off on average (83% of their mean size), with a mean error of +0.43. The other methods' average misses were: PBE0-D3(BJ) 0.36, r²SCAN-D4 0.27, LC-ωPBE-D3(BJ) 0.44, CCSD(T) 0.29 (on 12). Between like-charged cases that differ only in the ion or the ligand, the 104 changes were off by 29% of their measured mean size, and 99% of the 83 of 0.2 V or more had the right sign. Within one oxidation state, the 46 changes were off by 18% of their measured mean size, and 100% of the 35 of 0.2 V or more had the right sign. The check of ωB97M-V, whose marks were 0.3 V, 50% and 85%, was missed. For the 4 with this case's charges, the mean error was +0.48. For the 5 with this ion, the mean error was +0.36, with a standard deviation of 0.45. Too few have this ligand to give an error for those.", "standard potential against the hydrogen electrode, in V": {"ωB97M-V": 1.07, "PBE0-D3(BJ)": 0.73, "r²SCAN-D4": 0.22, "LC-ωPBE-D3(BJ)": 1.04}, "agreement": "The 4 methods agree in sign, and span 0.85, or 79% of ωB97M-V's value. They share the structures and the model of the water, whose errors aren't in that spread.", "in_another_continuum": {"ωB97M-V in C-PCM": 1.19}}], "free_energy's_parts_kJ_per_mol, with H₂ as the reductant": {"ωB97M-V energy in a vacuum": 889.4, "ωB97M-V SMD solvation": 145.1, "the protons' cited hydration": -1112.5, "B3LYP-D4 nuclear motion, with spin and symmetry": -25.5, "total with no outer waters": -103.5, "ωB97M-V change to the model with outer waters": 45.7, "total with 12 outer waters": -57.8}, "species": [{"species": "[Fe(C₃H₂O₄)(H₂O)₄]⁺", "spin": "sextet", "spins_tried": ["sextet"], "ωB97M-V_⟨S²⟩": 8.755, "coordination_number": 6, "shape": "octahedral", "opposite_each_other": ["H₂O and H₂O", "H₂O and carboxyl O of C₃H₂O₄", "H₂O and carboxyl O of C₃H₂O₄"], "bonds_to_the_centre": [{"donor": "carboxyl O of C₃H₂O₄", "B3LYP-D4_lengths_Å": [1.919, 1.92], "ωB97M-V_bond_orders": [0.42, 0.42]}, {"donor": "H₂O", "B3LYP-D4_lengths_Å": [2.097, 2.104, 2.112, 2.115], "ωB97M-V_bond_orders": [0.22, 0.21, 0.19, 0.19]}], "ωB97M-V_charges_e": {"Fe": 1.94, "C₃H₂O₄": -1.44, "H₂O, on average": 0.12}, "ωB97M-V_spin_on_the_centre": 4.34, "most_positive_proton": {"on": "O", "ωB97M-V_charge_e": 0.448, "B3LYP-D4_bond_length_Å": 0.973}, "ωB97M-V_levels_eV": {"highest filled": -10.26, "lowest empty": -1.743}, "ωB97M-V_dipole_D": 24.26, "ωB97M-V_SMD_solvation_energy_kJ_per_mol": -487.5, "B3LYP-D4_zero_point_energy_kJ_per_mol": 401.5, "symmetry_number": 2, "searched": {"relaxations by the learned potential": 880, "constitutions ranked by DFT": 106, "forms that DFT began to relax": 18}, "other_forms": [{"form": "[Fe(C₃H₃O₄)(OH)(H₂O)₄]⁺", "spin": "sextet", "shape": "octahedral", "donors": {"carboxyl O of C₃H₃O₄": 1, "OH": 1, "H₂O": 4}, "the_ligands'_movable_protons_are_on": {"carboxyl O": 1}, "free_energy_above_it_with_no_outer_waters_kJ_per_mol": {"ωB97M-V": 17.7, "PBE0-D3(BJ)": 19.7, "r²SCAN-D4": 15.6, "LC-ωPBE-D3(BJ)": 21.3}}, {"form": "[Fe(C₃H₃O₄)(OH)(H₂O)₃]⁺", "spin": "sextet", "shape": "octahedral", "donors": {"carboxyl O of C₃H₃O₄": 2, "OH": 1, "H₂O": 3}, "the_ligands'_movable_protons_are_on": {"carboxyl O": 1}, "free_energy_above_it_with_no_outer_waters_kJ_per_mol": {"ωB97M-V": 19.0, "PBE0-D3(BJ)": 21.6, "r²SCAN-D4": 19.1, "LC-ωPBE-D3(BJ)": 18.8}}], "B3LYP-D4_harmonic_wavenumbers_cm⁻¹": "40i 17 44 49 83 86 104 114 126 146 151 160 166 177 196 253 274 290 346 355 365 366 392 421 425 450 456 460 556 612 636 644 649 658 716 797 948 965 974 1165 1269 1302 1359 1385 1565 1570 1580 1585 1651 1684 3045 3165 3727 3728 3730 3732 3803 3805 3806 3807", "B3LYP-D4_atoms_Å": "Fe 0.000 0.000 0.000; O -1.036 0.751 -1.430; C -1.313 0.266 -2.612; O -2.157 0.781 -3.340; C -0.509 -0.938 -3.081; C -0.288 -2.060 -2.075; O 0.015 -1.722 -0.850; O -0.354 -3.235 -2.423; H 0.496 -0.555 -3.337; H -0.957 -1.347 -3.992; O -0.097 1.792 1.112; O -1.667 -0.536 1.154; O 1.307 -0.699 1.509; O 1.780 0.653 -0.911; H 0.743 2.152 1.446; H -0.551 2.531 0.672; H -1.688 -0.210 2.070; H -1.856 -1.489 1.196; H 1.428 -1.664 1.539; H 1.111 -0.423 2.420; H 1.688 1.411 -1.514; H 2.518 0.864 -0.314", "forms_compared_with_outer_waters": {"about": "Each is from its own search, and as DFT left it. Their free energies are by ωB97M-V and the learned potential's vibrations, and are unsure by about 10 kJ/mol. ", "forms": [{"form": "[Fe(C₃H₂O₄)(H₂O)₄]⁺", "spin": "sextet", "shape": "octahedral", "donors": {"carboxyl O of C₃H₂O₄": 2, "H₂O": 4}, "free_energy_kJ_per_mol": 0}, {"form": "[Fe(C₃H₃O₄)(OH)(H₂O)₄]⁺", "spin": "sextet", "shape": "octahedral", "donors": {"carboxyl O of C₃H₃O₄": 1, "OH": 1, "H₂O": 4}, "the_ligands'_movable_protons_are_on": {"carboxyl O": 1}, "free_energy_kJ_per_mol": 31}]}, "its_clusters_with_outer_waters": [{"hydrogen_bonds_given_to_the_outer_waters": 8, "hydrogen_bonds_taken_from_them": 3, "ωB97M-V_charge_on_them_e": 0.52, "B3LYP-D4_bonds_to_the_centre_Å": {"carboxyl O of C₃H₂O₄": [1.96, 1.964], "H₂O": [2.041, 2.064, 2.082, 2.091]}, "ωB97M-V_chemical_potential_less_that_with_no_outer_waters_kJ_per_mol": -64.4}], "the_first_cluster's_B3LYP-D4_atoms_Å": "Fe 0.000 0.000 0.000; O -1.097 0.599 -1.515; C -1.244 0.122 -2.702; O -2.022 0.635 -3.522; C -0.401 -1.075 -3.120; C -0.120 -2.133 -2.066; O 0.159 -1.750 -0.868; O -0.124 -3.335 -2.378; H 0.584 -0.662 -3.407; H -0.836 -1.540 -4.011; O -0.265 1.853 0.912; O -1.696 -0.698 1.003; O 1.170 -0.656 1.538; O 1.696 0.709 -0.939; H 0.575 2.147 1.383; H -0.533 2.580 0.272; H -1.893 -0.196 1.829; H -1.637 -1.668 1.249; H 1.453 -1.611 1.567; H 1.007 -0.338 2.466; H 1.561 1.553 -1.462; H 2.487 0.846 -0.349; O 1.224 2.919 -2.313; H 1.936 3.575 -2.266; H 0.468 3.312 -1.806; O -2.956 3.059 -2.564; H -2.677 2.174 -2.906; H -3.808 2.902 -2.130; O 0.703 0.444 3.936; H 0.828 -0.023 4.776; H -0.257 0.659 3.870; O 4.398 -1.692 0.970; H 4.839 -2.016 0.170; H 3.606 -2.266 1.076; O -1.573 -3.289 1.618; H -0.928 -3.792 1.066; H -1.268 -3.410 2.531; O -0.925 3.704 -0.849; H -1.013 4.639 -0.550; H -1.710 3.503 -1.421; O 3.776 0.950 0.734; H 4.029 -0.004 0.850; H 4.569 1.399 0.406; O 2.073 -3.159 1.507; H 2.127 -3.597 2.370; H 1.490 -3.734 0.950; O -1.808 1.092 3.062; H -2.561 1.586 3.421; H -1.410 1.653 2.360; O 1.935 2.387 2.293; H 2.636 1.889 1.815; H 1.674 1.800 3.032; O -1.150 6.305 0.017; H -0.563 6.913 -0.460; H -0.897 6.404 0.949; O 0.287 -4.602 0.025; H 0.313 -5.568 -0.058; H 0.166 -4.241 -0.891"}, {"species": "[Fe(C₃H₂O₄)(H₂O)₄]", "spin": "quintet", "spins_tried": ["quintet"], "ωB97M-V_⟨S²⟩": 6.006, "coordination_number": 6, "shape": "octahedral", "opposite_each_other": ["H₂O and H₂O", "H₂O and carboxyl O of C₃H₂O₄", "H₂O and carboxyl O of C₃H₂O₄"], "bonds_to_the_centre": [{"donor": "carboxyl O of C₃H₂O₄", "B3LYP-D4_lengths_Å": [2.031, 2.106], "ωB97M-V_bond_orders": [0.24, 0.18]}, {"donor": "H₂O", "B3LYP-D4_lengths_Å": [2.171, 2.189, 2.206, 2.214], "ωB97M-V_bond_orders": [0.15, 0.15, 0.14, 0.14]}], "ωB97M-V_charges_e": {"Fe": 1.42, "C₃H₂O₄": -1.74, "H₂O, on average": 0.08}, "ωB97M-V_spin_on_the_centre": 3.78, "most_positive_proton": {"on": "O", "ωB97M-V_charge_e": 0.432, "B3LYP-D4_bond_length_Å": 0.971}, "ωB97M-V_levels_eV": {"highest filled": -8.297, "lowest empty": 0.497}, "ωB97M-V_dipole_D": 26.75, "ωB97M-V_SMD_solvation_energy_kJ_per_mol": -342.4, "B3LYP-D4_zero_point_energy_kJ_per_mol": 395.0, "symmetry_number": 2, "searched": {"relaxations by the learned potential": 660, "constitutions ranked by DFT": 91, "forms that DFT began to relax": 10}, "other_forms": [{"form": "[Fe(C₃H₂O₄)(H₂O)₅]", "spin": "quintet", "shape": "octahedral", "donors": {"carboxyl O of C₃H₂O₄": 1, "H₂O": 5}, "free_energy_above_it_with_no_outer_waters_kJ_per_mol": {"ωB97M-V": 22.3, "PBE0-D3(BJ)": 21.8, "r²SCAN-D4": 18.5, "LC-ωPBE-D3(BJ)": 27.3}}, {"form": "[Fe(C₃H₂O₄)(H₂O)₃]", "spin": "quintet", "shape": "trigonal bipyramidal", "donors": {"carboxyl O of C₃H₂O₄": 2, "H₂O": 3}, "free_energy_above_it_with_no_outer_waters_kJ_per_mol": {"ωB97M-V": 8.9, "PBE0-D3(BJ)": 3.7, "r²SCAN-D4": 7.3, "LC-ωPBE-D3(BJ)": 2.6}}], "B3LYP-D4_harmonic_wavenumbers_cm⁻¹": "40 54 66 79 86 93 102 105 109 117 120 128 145 146 162 197 211 228 274 283 300 316 328 339 367 399 406 448 483 506 510 525 565 657 712 818 949 967 973 1163 1288 1349 1407 1434 1573 1576 1578 1584 1588 1611 3055 3157 3751 3758 3758 3760 3825 3833 3834 3836", "B3LYP-D4_atoms_Å": "Fe 0.000 0.000 0.000; O -0.732 3.821 1.641; C -0.438 2.881 0.871; O -0.365 1.662 1.242; C -0.115 3.213 -0.591; C -0.819 2.361 -1.648; O -0.722 1.083 -1.559; O -1.433 2.929 -2.569; H 0.969 3.041 -0.717; H -0.316 4.272 -0.781; O 2.093 0.587 -0.419; O 0.352 -1.794 -1.171; O 0.776 -1.047 1.759; O -2.003 -0.796 0.469; H 2.430 1.292 0.157; H 2.753 -0.123 -0.364; H 1.268 -2.086 -1.304; H -0.148 -2.596 -0.951; H 0.475 -1.965 1.863; H 0.552 -0.609 2.597; H -2.114 -1.760 0.470; H -2.379 -0.494 1.311", "its_clusters_with_outer_waters": [{"hydrogen_bonds_given_to_the_outer_waters": 8, "hydrogen_bonds_taken_from_them": 5, "ωB97M-V_charge_on_them_e": 0.16, "B3LYP-D4_bonds_to_the_centre_Å": {"carboxyl O of C₃H₂O₄": [2.087, 2.124], "H₂O": [2.157, 2.162, 2.187, 2.238]}, "ωB97M-V_chemical_potential_less_that_with_no_outer_waters_kJ_per_mol": -25.8}], "the_first_cluster's_B3LYP-D4_atoms_Å": "Fe 0.000 0.000 0.000; O -0.203 3.980 1.432; C -0.174 3.005 0.648; O -0.460 1.815 1.002; C 0.257 3.256 -0.798; C -0.400 2.389 -1.865; O -0.340 1.115 -1.731; O -0.939 2.949 -2.842; H 1.339 3.041 -0.831; H 0.118 4.315 -1.039; O 2.176 0.496 -0.166; O 0.509 -1.870 -0.947; O 0.351 -0.953 1.909; O -2.124 -0.513 0.100; H 2.661 0.082 0.585; H 2.509 0.039 -0.970; H 1.318 -1.744 -1.497; H -0.154 -2.298 -1.535; H -0.090 -1.844 1.964; H 0.058 -0.433 2.703; H -2.367 -1.467 0.047; H -2.505 -0.166 0.935; O 1.515 -0.580 -4.775; H 1.594 -1.306 -5.411; H 0.560 -0.569 -4.509; O -2.393 1.710 -4.795; H -3.328 1.790 -4.552; H -1.897 2.169 -4.069; O -1.033 -0.473 -3.795; H -0.792 0.089 -3.011; H -1.635 0.117 -4.303; O -0.417 0.442 4.102; H -0.066 0.145 4.954; H -0.370 1.435 4.113; O -3.354 3.147 4.020; H -3.248 2.357 3.439; H -3.800 2.815 4.815; O -1.412 -2.879 -2.671; H -1.392 -2.026 -3.183; H -1.120 -3.573 -3.281; O -2.643 0.985 2.408; H -2.184 0.512 3.127; H -1.892 1.443 1.956; O -0.520 3.173 4.060; H -1.491 3.254 4.182; H -0.380 3.459 3.122; O 2.698 -1.090 -2.390; H 2.340 -0.916 -3.301; H 3.496 -1.627 -2.509; O 3.088 -0.814 2.093; H 3.524 -1.657 1.895; H 2.125 -1.024 2.131; O -0.799 -3.388 1.895; H -1.309 -3.610 2.688; H -1.454 -3.389 1.158; O -2.566 -3.192 -0.230; H -3.460 -3.564 -0.243; H -2.244 -3.200 -1.164"}], "run_times": ["a search by a learned potential (OrbMol-v2, with a cheap continuum), with single points by B3LYP-D4 in C-PCM water in PySCF, 2 runs (25 to 28 atoms): 532 to 608 s each on 16 vCPUs (AMD EPYC, Intel Xeon).", "relaxation of the likeliest forms by B3LYP-D4 in C-PCM water, in PySCF, 4 runs (22 to 25 atoms): 479 to 2,140 s each on 16 vCPUs (AMD EPYC).", "a search by a learned potential (OrbMol-v2, with a cheap continuum), with single points and forces by B3LYP-D4 in C-PCM water in PySCF, 4 runs (25 atoms): 808 to 1,466 s each on 16 vCPUs (AMD EPYC).", "a search by a learned potential (OrbMol-v2, with a cheap continuum and a closed-shell stand-in for the centre), with single points and forces by B3LYP-D4 in C-PCM water in PySCF (25 atoms): 896 s on 16 vCPUs (AMD EPYC).", "a search by a learned potential (OrbMol-v2, with a cheap continuum), with single points by B3LYP-D4 in C-PCM water in PySCF (3 atoms): 18 s on 8 vCPUs (AMD EPYC).", "relaxation of the likeliest forms by B3LYP-D4 in C-PCM water, in PySCF (3 atoms): 17 s on 4 vCPUs (AMD EPYC).", "vibrations by B3LYP-D4 in C-PCM water, in PySCF, 2 runs (2 to 3 atoms): 5 to 7 s each on 4 vCPUs (AMD EPYC).", "def2-TZVPD single points in PySCF, in four functionals in SMD water, and in ωB97M-V also in C-PCM and a vacuum, 8 runs (2 to 22 atoms): 5 to 1,633 s each on 4 vCPUs (AMD EPYC, Intel Xeon).", "def2-TZVPD single points in PySCF, in four functionals in SMD water, and in ωB97M-V also in C-PCM and a vacuum, 4 runs (25 atoms): 717 to 1,269 s each on 8 vCPUs (AMD EPYC, Intel Xeon).", "vibrations by B3LYP-D4 in C-PCM water, in PySCF, 6 runs (19 to 25 atoms): 610 to 1,345 s each on 16 vCPUs (AMD EPYC, Intel Xeon).", "a search of outer waters by a learned potential (OrbMol-v2, with a cheap continuum), 3 runs (58 to 61 atoms): 1,022 to 1,731 s each on 32 vCPUs (AMD EPYC).", "relaxation with outer waters by B3LYP-D4 in C-PCM water, in PySCF, 3 runs (58 to 61 atoms): 1,107 to 1,701 s each on 32 vCPUs (AMD EPYC, Intel Xeon).", "def2-TZVPD single points in PySCF, in three functionals in SMD water, 3 runs (58 to 61 atoms): 1,428 to 1,737 s each on 32 vCPUs (AMD EPYC, Intel Xeon).", "vibrations with outer waters by B3LYP-D4 in C-PCM water, in PySCF, 8 runs (58 atoms): 1,797 to 2,671 s each on 32 vCPUs (AMD EPYC).", "relaxation by B3LYP-D4 in C-PCM water, in PySCF (2 atoms): 17 s on 4 vCPUs (AMD EPYC)."]}